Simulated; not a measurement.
{"material": "amorphous SiO₂/largely crystalline HfO₂ with an oxide layer of 75% In and 25% Ta", "family": "dipole layers between amorphous silica and largely crystalline hafnia", "design": {"dopant": "Ta", "codopant": "In", "share": 75}, "added_cations_1e14_per_cm2": {"In": 5.44, "Ta": 1.81}, "method": "Learned potentials made this structure. NEP89 quenched the two films, and PET-MAD relaxed them, and then, with every mass set to 25 u, melted the middle of the stack at 5000 K, held it at 3200 K for 4.5 ps, cooled it to 1400 K in 9 ps and then to 100 K, and relaxed it. r²SCAN at 500 eV (PAW, Γ point, dipole correction) then relaxed it for up to 12 steps, towards 0.12 eV/Å. Atoms tagged 0 stayed where the potentials put them, and those tagged 2 moved as one body. The undoped stacks' and crystalline oxides' values were calculated beforehand in the DFT code, with the same PAW files. A threshold shift is the vacuum step of a blank, which is the same stack with a layer of HfO₂, less this stack's.", "check_against_measurements": "This method missed its check: for six elements, differences between mean shifts were 0.32 V off, where 0.25 was allowed and predicting no change gives 0.44. That supports a large change's direction, and not its size. The other quantities are unchecked. No measured shift was compared for In.", "limits": "There is no silicon channel, gate metal or fixed charge, and the layer was put at the interface by hand. The potentials have no explicit long-range electrostatics. PET-MAD's energies favour large dipoles more than r²SCAN's do, so it probably exaggerates differences between layers. The slab's free faces can set its gap. The melt's height is fixed by an assumed volume for each oxide, which the added thickness mostly repeats.", "note": "This is one small glass. Its step scatters from glass to glass by 0.6 to 1.2 V, depending on the layer, so only the mean of many is a prediction. A state's shares are as the DFT code divides it among the atoms, and another division would give other shares.", "zero_of_the_shifts": "The blank only adds HfO₂ to HfO₂, which should shift nothing, yet its vacuum step lies 0.26 ± 0.05 V from that of the stack with no layer, for an unknown cause. So the zero of these shifts is unsure by about that much, and those from the blank were mostly more negative than the measured ones. This layer's mean shift is negative from the blank and positive from the stack with no layer, so the calculation doesn't show which way it moves a threshold.", "threshold_shift_of_all_cells_V": {"mean": -0.159, "standard_error": 0.066, "cells": 127, "mean_from_the_stack_with_no_layer": 0.106}, "r2SCAN": {"vacuum_step_hafnia_less_silica_eV": -1.612, "slab_gap_eV": 2.77, "highest_filled_state_shares": {"Si": 0.0, "O": 0.95, "Hf": 0.05, "In": 0.0, "Ta": 0.0}, "lowest_empty_state_shares": {"Si": 0.01, "O": 0.55, "Hf": 0.05, "In": 0.37, "Ta": 0.02}, "threshold_shift_V": -0.79, "largest_force_left_eV_per_angstrom": 0.067, "dopants": {"In": {"effective_coordination_number": 4.36, "oxygen_bond_angstrom": 2.117, "share_of_its_oxygens_on_Si": 0.36, "share_of_its_oxygens_on_Hf": 0.5}, "Ta": {"effective_coordination_number": 4.25, "oxygen_bond_angstrom": 1.895, "share_of_its_oxygens_on_Si": 0.0, "share_of_its_oxygens_on_Hf": 0.78}}, "Si_O_Si_bridges": 44, "oxygens_on_one_Si": 8, "O_O_bonds": 0}, "structure_from_the_learned_potentials": {"cell_angstrom": [10.5, 10.5, 29.0], "elements": "Si O O O O O Si Si Si O O Si O O O O Si O Si O O Si Si O O O Si O O Si O O Si Si O Si O Si O O Si Si Si O O O O O Si O O O O O O O O O Si O O O Si O Si O Si O O O Si O Hf Hf Hf O O O O O O O O O O O O Hf Hf Hf O O Hf Hf Hf O Hf Hf O Hf Hf O O O O O Hf O O O Hf Hf O Hf O O O Hf O Hf O O O O O O O O Hf O O O O O O Hf Hf Hf O Hf O O O O O In O Ta O O In O O In O In O O O Ta In O O O O In", "tags": "1110001011101001010110000001010001111000110010010101001010110110100101012222112221122111111211222121212111221111211122122111122222122121222111221111111111111111111111", "positions_angstrom": [[9.637, 5.822, 11.21], [9.058, 5.398, 9.757], [3.996, 9.992, 9.665], [1.648, 9.165, 5.511], [3.771, 7.743, 5.133], [7.476, 1.032, 5.774], [3.094, 2.132, 12.233], [8.667, 5.42, 8.187], [7.398, 4.865, 13.339], [2.646, 0.945, 13.238], [5.708, 3.64, 10.969], [5.131, 8.196, 5.92], [0.031, 9.85, 12.414], [7.151, 5.95, 8.067], [3.136, 3.356, 7.076], [6.973, 7.692, 12.088], [9.757, 3.975, 6.165], [8.549, 5.206, 12.256], [4.71, 3.02, 7.048], [3.771, 1.881, 10.787], [1.949, 4.209, 9.346], [0.182, 9.459, 6.127], [2.316, 7.725, 5.829], [6.136, 0.165, 7.796], [9.752, 8.157, 5.79], [8.655, 4.036, 7.353], [6.038, 0.501, 6.236], [1.772, 8.826, 10.855], [9.465, 2.635, 5.359], [1.926, 4.377, 10.967], [4.958, 1.707, 6.11], [1.26, 6.576, 5.41], [10.224, 6.617, 5.974], [3.386, 8.816, 10.664], [0.225, 3.49, 15.641], [5.185, 2.357, 10.121], [7.64, 5.759, 14.651], [5.891, 5.716, 7.078], [1.317, 1.88, 8.378], [0.708, 3.971, 6.882], [5.602, 10.253, 9.286], [4.739, 4.353, 12.076], [0.189, 0.71, 8.536], [9.818, 6.382, 7.546], [8.466, 9.748, 10.943], [0.458, 9.828, 7.703], [9.933, 0.17, 5.411], [6.12, 1.06, 10.162], [9.016, 1.282, 6.127], [1.774, 3.005, 11.861], [6.062, 6.858, 5.904], [10.495, 0.573, 10.098], [9.345, 1.273, 7.748], [4.539, 5.926, 7.97], [3.674, 7.453, 9.83], [2.402, 7.455, 7.439], [9.982, 7.4, 11.426], [9.585, 5.311, 5.236], [0.643, 8.398, 11.998], [4.16, 3.135, 13.003], [4.741, 8.423, 7.491], [4.027, 8.771, 12.178], [9.625, 0.256, 11.42], [5.104, 2.772, 8.592], [7.059, 9.157, 11.442], [5.697, 9.625, 5.414], [1.774, 3.389, 7.947], [0.625, 5.191, 11.399], [5.662, 4.224, 6.478], [5.765, 5.341, 12.903], [3.788, 7.325, 8.246], [6.296, 8.998, 9.993], [4.41, 4.555, 23.427], [7.91, 9.807, 23.445], [6.16, 1.89, 22.33], [7.91, 0.775, 22.053], [2.651, 7.781, 20.19], [7.823, 5.79, 18.74], [6.162, 8.513, 23.815], [4.411, 3.302, 21.842], [7.914, 8.556, 21.86], [5.602, 10.178, 16.586], [9.889, 6.269, 16.644], [6.158, 5.702, 23.86], [6.157, 0.456, 23.866], [0.982, 10.412, 19.215], [6.431, 10.189, 12.581], [5.576, 5.767, 18.807], [4.511, 8.75, 19.705], [8.244, 3.684, 19.12], [6.491, 9.553, 19.522], [4.41, 0.774, 22.045], [7.833, 6.0, 16.58], [0.916, 1.936, 19.243], [4.41, 9.809, 23.442], [0.91, 0.776, 22.046], [0.91, 4.556, 23.433], [7.804, 0.618, 19.689], [4.412, 8.554, 21.859], [0.584, 10.261, 16.998], [7.908, 4.554, 23.431], [0.186, 3.968, 18.643], [2.66, 0.459, 23.863], [7.404, 7.889, 17.449], [2.449, 10.108, 15.822], [0.003, 0.933, 15.298], [2.662, 7.145, 22.34], [9.656, 3.263, 23.806], [9.073, 9.578, 19.406], [2.255, 5.392, 16.658], [4.58, 2.848, 19.738], [0.833, 8.497, 19.707], [9.663, 8.515, 23.816], [7.935, 7.93, 19.499], [9.421, 2.049, 20.173], [3.758, 10.232, 18.727], [7.911, 6.03, 22.047], [9.659, 1.893, 22.334], [1.27, 8.31, 17.65], [9.662, 7.146, 22.341], [2.662, 5.703, 23.86], [1.937, 1.576, 17.464], [3.934, 4.613, 18.86], [9.774, 7.242, 20.167], [2.708, 2.129, 20.173], [2.661, 3.263, 23.798], [0.905, 3.303, 21.849], [9.661, 0.458, 23.867], [2.66, 1.892, 22.329], [7.91, 3.303, 21.845], [6.115, 1.619, 20.306], [9.66, 5.703, 23.861], [0.912, 6.028, 22.046], [5.805, 5.308, 16.837], [0.91, 8.553, 21.859], [3.926, 0.714, 17.034], [0.91, 9.81, 23.441], [6.161, 7.145, 22.339], [6.159, 3.261, 23.8], [9.001, 2.078, 16.26], [6.328, 4.063, 19.652], [6.059, 7.183, 20.212], [4.411, 6.028, 22.042], [2.66, 8.515, 23.813], [7.022, 8.409, 14.812], [7.385, 1.365, 13.219], [8.57, 4.024, 17.02], [0.435, 4.803, 16.958], [10.009, 1.369, 17.754], [7.671, 1.97, 18.168], [4.065, 4.042, 16.741], [7.291, 3.323, 13.777], [4.422, 7.428, 18.16], [5.52, 7.694, 13.477], [9.222, 9.585, 16.585], [2.75, 9.321, 13.832], [9.094, 1.559, 12.162], [7.682, 0.868, 15.304], [1.373, 7.898, 13.338], [7.338, 9.521, 16.163], [2.964, 7.537, 16.679], [3.587, 2.453, 15.569], [3.395, 5.025, 11.425], [3.946, 7.85, 14.868], [4.808, 2.316, 17.831], [1.715, 1.932, 15.013]]}, "structure_after_r2SCAN": {"cell_angstrom": [10.5, 10.5, 29.0], "elements": "Si O O O O O Si Si Si O O Si O O O O Si O Si O O Si Si O O O Si O O Si O O Si Si O Si O Si O O Si Si Si O O O O O Si O O O O O O O O O Si O O O Si O Si O Si O O O Si O Hf Hf Hf O O O O O O O O O O O O Hf Hf Hf O O Hf Hf Hf O Hf Hf O Hf Hf O O O O O Hf O O O Hf Hf O Hf O O O Hf O Hf O O O O O O O O Hf O O O O O O Hf Hf Hf O Hf O O O O O In O Ta O O In O O In O In O O O Ta In O O O O In", "tags": "1110001011101001010110000001010001111000110010010101001010110110100101012222112221122111111211222121212111221111211122122111122222122121222111221111111111111111111111", "positions_angstrom": [[9.67, 5.819, 11.192], [9.085, 5.387, 9.747], [4.02, 10.0, 9.66], [1.648, 9.165, 5.511], [3.771, 7.743, 5.133], [7.476, 1.032, 5.774], [3.142, 2.14, 12.205], [8.667, 5.42, 8.187], [7.421, 4.871, 13.292], [2.718, 0.948, 13.207], [5.747, 3.646, 10.946], [5.131, 8.196, 5.92], [0.034, 9.831, 12.425], [7.151, 5.95, 8.067], [3.136, 3.356, 7.076], [7.046, 7.679, 12.033], [9.757, 3.975, 6.165], [8.59, 5.191, 12.228], [4.71, 3.02, 7.048], [3.809, 1.886, 10.764], [1.965, 4.211, 9.339], [0.182, 9.459, 6.127], [2.316, 7.725, 5.829], [6.136, 0.165, 7.796], [9.752, 8.157, 5.79], [8.655, 4.036, 7.353], [6.038, 0.501, 6.236], [1.804, 8.842, 10.878], [9.465, 2.635, 5.359], [1.953, 4.38, 10.955], [4.958, 1.707, 6.11], [1.26, 6.576, 5.41], [10.224, 6.617, 5.974], [3.412, 8.824, 10.657], [0.324, 3.551, 15.515], [5.224, 2.359, 10.109], [7.671, 5.789, 14.582], [5.891, 5.716, 7.078], [1.317, 1.88, 8.378], [0.708, 3.971, 6.882], [5.619, 10.255, 9.282], [4.774, 4.371, 12.04], [0.189, 0.71, 8.536], [9.818, 6.382, 7.546], [8.505, 9.753, 10.891], [0.458, 9.828, 7.703], [9.933, 0.17, 5.411], [6.153, 1.06, 10.16], [9.016, 1.282, 6.127], [1.817, 3.012, 11.858], [6.062, 6.858, 5.904], [10.547, 0.556, 10.101], [9.345, 1.273, 7.748], [4.539, 5.926, 7.97], [3.682, 7.459, 9.828], [2.402, 7.455, 7.439], [10.026, 7.393, 11.424], [9.585, 5.311, 5.236], [0.676, 8.393, 12.011], [4.207, 3.148, 12.966], [4.741, 8.423, 7.491], [4.086, 8.779, 12.149], [9.662, 0.245, 11.411], [5.104, 2.772, 8.592], [7.11, 9.149, 11.396], [5.697, 9.625, 5.414], [1.774, 3.389, 7.947], [0.657, 5.191, 11.391], [5.662, 4.224, 6.478], [5.799, 5.358, 12.861], [3.788, 7.325, 8.246], [6.328, 8.995, 9.959], [4.507, 4.678, 23.34], [8.008, 9.93, 23.358], [6.257, 2.014, 22.243], [8.007, 0.898, 21.966], [2.751, 7.881, 20.111], [7.937, 5.874, 18.645], [6.259, 8.636, 23.727], [4.508, 3.425, 21.755], [8.011, 8.68, 21.773], [5.706, 10.24, 16.504], [10.002, 6.356, 16.516], [6.255, 5.825, 23.773], [6.254, 0.579, 23.779], [1.069, 10.507, 19.137], [6.475, 10.166, 12.546], [5.69, 5.86, 18.708], [4.608, 8.836, 19.614], [8.337, 3.769, 19.021], [6.591, 9.651, 19.423], [4.507, 0.898, 21.958], [7.96, 6.094, 16.49], [1.014, 2.035, 19.149], [4.507, 9.932, 23.355], [1.007, 0.899, 21.959], [1.007, 4.679, 23.345], [7.892, 0.71, 19.608], [4.51, 8.678, 21.772], [0.682, 10.338, 16.932], [8.006, 4.678, 23.344], [0.363, 4.06, 18.512], [2.757, 0.582, 23.776], [7.514, 7.965, 17.381], [2.568, 10.11, 15.782], [0.116, 0.98, 15.228], [2.759, 7.268, 22.252], [9.754, 3.386, 23.718], [9.177, 9.681, 19.364], [2.366, 5.455, 16.546], [4.673, 2.95, 19.648], [0.929, 8.597, 19.631], [9.76, 8.638, 23.729], [8.041, 8.027, 19.422], [9.519, 2.177, 20.079], [3.859, 10.321, 18.649], [8.008, 6.153, 21.96], [9.756, 2.017, 22.247], [1.351, 8.378, 17.592], [9.759, 7.269, 22.253], [2.759, 5.827, 23.773], [2.042, 1.633, 17.368], [4.048, 4.711, 18.763], [9.871, 7.337, 20.089], [2.805, 2.23, 20.085], [2.758, 3.386, 23.711], [1.003, 3.426, 21.761], [9.758, 0.581, 23.78], [2.757, 2.015, 22.242], [8.007, 3.426, 21.758], [6.216, 1.73, 20.219], [9.757, 5.826, 23.773], [1.009, 6.151, 21.959], [5.935, 5.374, 16.755], [1.008, 8.677, 21.771], [4.027, 0.776, 16.942], [1.007, 9.933, 23.354], [6.258, 7.269, 22.252], [6.256, 3.384, 23.712], [9.11, 2.148, 16.164], [6.433, 4.15, 19.555], [6.162, 7.28, 20.123], [4.509, 6.151, 21.954], [2.757, 8.639, 23.725], [7.174, 8.44, 14.753], [7.398, 1.378, 13.155], [8.715, 4.111, 16.93], [0.542, 4.879, 16.822], [10.116, 1.484, 17.669], [7.769, 2.057, 18.071], [4.195, 4.117, 16.64], [7.314, 3.333, 13.732], [4.527, 7.519, 18.07], [5.628, 7.73, 13.453], [9.302, 9.706, 16.577], [2.82, 9.322, 13.792], [9.129, 1.554, 12.137], [7.782, 0.915, 15.221], [1.421, 7.9, 13.347], [7.441, 9.587, 16.092], [3.043, 7.608, 16.617], [3.696, 2.501, 15.492], [3.422, 5.032, 11.402], [4.053, 7.861, 14.813], [4.885, 2.386, 17.751], [1.809, 2.024, 14.943]]}, "run_times": ["melt and quench of 2 cells with the learned potential PET-MAD, 64 runs (166 atoms): 2,047 to 6,101 s each on 4 vCPUs (AMD EPYC, Intel Xeon).", "r²SCAN relaxation, 128 runs (166 atoms): 127 to 1,337 s each on 16 vCPUs (AMD EPYC, Intel Xeon).", "HSE06 single point, 4 runs (166 atoms): 655 to 1,292 s each on 16 vCPUs (AMD EPYC, Intel Xeon)."]}